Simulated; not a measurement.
{"formula": "Sr2MgZn7", "space_group": "P-4m2", "property": "optical response and colour of a metal", "method": {"name": "r²SCAN", "program": "dft", "known_error": "In our tests on 21 metals, its reflectance near 633 nm missed the measured one by 4 percentage points in the median, but by 19 to 28 in copper, TiN and AuAl₂, and in an earlier test by 38 in VN."}, "notes": ["The spectrum is that of independent particles, without local fields or spin–orbit coupling. The free electrons' damping isn't calculated, but taken as 0.1 eV. The transitions between bands are smeared by 0.1 eV, and their lifetimes, which would smooth peaks and dips, are left out.", "A reflectance is a flat surface's at normal incidence, and the colour is that of its mirror reflection in daylight. They and ε are means over polarisations. The film is free-standing and has that mean ε, and the sunlight is AM1.5G. The sphere is far smaller than the wavelength, and a value for a range is a mean over photon energy.", "The lowest plasmon is taken as the first energy at which ε₁ rises through zero with an ε₂ under 2, or under 5 if that zero is sharp. The strongest peak of energy loss can lie far higher. Over 8 eV ε₁ often grazes zero, so the plasmon can be many eV wide, and another zero could have counted. Its energy hasn't been tested against measurement."], "structure": {"cell": {"a": 4.341, "c": 11.098}, "sites": [["Sr", "2g", 0, 0.5, 0.2626], ["Mg", "1a", 0, 0, 0], ["Zn", "1b", 0.5, 0.5, 0], ["Zn", "1c", 0.5, 0.5, 0.5], ["Zn", "1d", 0, 0, 0.5], ["Zn", "2g", 0, 0.5, 0.6224], ["Zn", "2g", 0, 0.5, 0.8538]], "relaxed_in": "r²SCAN", "starting_structure": "a calculated one from the Alexandria database"}, "values": {"unscreened_plasma_energy_of_free_electrons_eV": 5.73, "least_unscreened_plasma_energy_over_polarisations_eV": 4.88, "polarisation_of_plasmon_and_onset": "across c", "lowest_plasmon_eV": 10.93, "interband_onset_eV": null, "reflectance_percent": {"450 nm": 54, "550 nm": 73, "633 nm": 76, "650 nm": 77}, "permittivity_at_633_nm": {"ε1": -15, "ε2": 11}, "interband_ε2": {"0.5 eV": 69, "0.75 eV": 40, "1 eV": 25, "1.25 eV": 19, "1.5 eV": 20, "2 eV": 10, "3 eV": 7.4, "5 eV": 3.3}, "plasmonic_quality_−ε1/ε2_at_633_nm": 1.4, "colour_CIELAB": {"L*": 88, "a*": -2, "b*": 14, "C*": 15}, "sunlight_absorbed_by_an_opaque_piece_percent": 26, "daylight_through_a_10_nm_film_percent": 37, "width_of_hyperbolic_range_eV": 0.0, "absorption_of_a_small_sphere_in_water_um2_per_um3": {"400 to 700 nm": 26, "700 to 1350 nm": 3.7}, "mean_interband_ε2_from_800_to_2500_nm": 31}, "ground_state": {"method": "r²SCAN", "program": "dft", "energy_above_hull_meV_per_atom": 21, "magnetic_order": "none"}, "notes_on_the_results": {"notes": ["The free electrons' plasma energy is 5.73 eV (6.1 across c and 4.9 along c). The plasmon is given for light polarised across c, where the crystal conducts best. With the transitions between bands, the lowest plasmon lies at 10.93 eV, where that polarisation's ε₁ rises through zero and ε₂, with the free electrons' part, is 0.57.", "Up to 8 eV, the mean ε₂ of the transitions between bands has a local peak of 8.2 at 2.8 eV. For light polarised across c, the ε₂ of the transitions between bands is already over 1 at 0.3 eV, the lowest energy that is looked at, so no onset is given. A clear window, in which it stays under 1 just above the plasmon, is looked for only where the plasmon lies under 5 eV.", "At 633 nm, depending on the polarisation, it reflects 74% across c and 80% along c, a contrast of 6 points.", "The absorption of a small sphere of it in water has no strong, clear peak between 0.5 and 5 eV, but rises to 153 μm² per μm³ by 5 eV. The sphere's plasmon needs ε₁ near −3.5 and a small ε₂."]}, "run_times": {"this_property": ["r²SCAN single point with independent-particle optics (10 atoms, 294 k-points, 147-point k-mesh for the optics, 131 bands, k·p interpolation between the k-points): 91 s on 4 vCPUs (AMD EPYC)."]}}